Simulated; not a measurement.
{"formula": "Dy2O2(SO4)", "space_group": "C2/c", "property": "orbital make-up of the electronic states", "method": {"name": "r²SCAN, with Löwdin's projections of the states", "program": "our DFT code", "known_error": "In our tests on 61 crystals, our DFT code and VASP agreed within 0.05 eV on a centre and 1 point on a share nine times in ten, but another choice of orbitals often changes a share by 10 to 60% of itself, and typically moves a centre by 0.1 eV, or by 0.3 for an early metal's d and 0.7 for a metal's p."}, "notes": ["Our DFT code projects the states on free atoms' orbitals, made orthogonal by Löwdin's method, and our own script averages over energy, so counts and shares are approximate.", "A shell's centre is the mean energy of the middle 80% of its filled states, over all its element's atoms, and its marks are the means around their 10% and 90% points. Its count includes its share of the bonds, so a formally empty shell has one too.", "What a shell has below the lowest energy that is counted, as in the 2s bands of N, O and F, is left out, so its count can be short.", "Energies are from the valence-band top, and states are counted down to −12 eV. A shell may have gaps between its marks, so its centre is a mean and needn't be a level. Weight in a distant band can pull a mark far out, and the centre too.", "The shares of the highest filled and the lowest empty state are means over any states that are degenerate with them. Those within 0.3 eV can differ, since a flatter band nearby can outweigh that state.", "The rest of the states lies in shells that aren't named, such as most elements' outer s, or in no orbital, as between the atoms. Most metals' empty p shells aren't projected on, so their neighbours' counts and shares take in part of that weight.", "The d shell of Dy is wide enough to take in part of the neighbours' states, so its weight in the filled states can be too high.", "The remaining notes are on the crystal's structure and ground state.", "Dy is calculated as trivalent, with its 4f electrons held in the core, so their moment and levels are left out. Its PAW file is pslibrary's, regenerated with an added f projector that was set by agreement with VASP.", "The gap in r²SCAN is usually too narrow, but the 4f levels that are left out, above all Pr's and Tb's, can really lie inside a wide gap, and make the real one narrower still."], "structure": {"cell": {"a": 13.353, "b": 4.142, "c": 7.99, "beta": 107.94}, "sites": [["Dy", "8f", 0.1713, 0.0094, 0.0846], ["S", "4e", 0, 0.4449, 0.25], ["O", "8f", 0.0004, 0.2321, 0.4002], ["O", "8f", 0.0951, 0.3545, 0.7982], ["O", "8f", 0.2452, 0.481, 0.6229]], "relaxed_in": "r²SCAN", "starting_structure": "a calculated one from the Open Quantum Materials Database"}, "values": {"filled_shells": {"Dy 5d": {"electrons_per_atom": 1.2, "centre_eV": -2.36, "lower_mark_eV": -6.2, "upper_mark_eV": -0.8}, "S 3p": {"electrons_per_atom": 1.2, "centre_eV": -7.04, "lower_mark_eV": -7.6, "upper_mark_eV": -5.2}, "O 2p": {"electrons_per_atom": 4.9, "centre_eV": -2.75, "lower_mark_eV": -6.9, "upper_mark_eV": -0.6}}, "shares_within_0.3_eV_of_the_valence_band_top_percent": {"O 2p": 93, "Dy 5d": 4, "the rest": 3}, "shares_within_0.3_eV_of_the_conduction_band_bottom_percent": {"Dy 5d": 91, "O 2p": 4, "S 3p": 2, "the rest": 3}, "shares_of_the_highest_filled_state_percent": {"O 2p": 95, "Dy 5d": 2, "the rest": 3}, "shares_of_the_lowest_empty_state_percent": {"Dy 5d": 93, "S 3p": 2, "O 2p": 2, "the rest": 3}}, "ground_state": {"method": "r²SCAN", "program": "our DFT code", "energy_above_hull_meV_per_atom": 0, "magnetic_order_without_4f_moments": "none"}, "run_times": {"this_property": ["Our DFT code, r²SCAN single point with density of states (18 atoms, 196 k-points, 1,568-point k-mesh for the density of states): 42 s on 16 vCPUs (AMD EPYC)."]}}